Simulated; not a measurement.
{"formula": "WMoO6", "space_group": "R3m", "property": "dielectric response", "method": {"name": "r²SCAN perturbation theory, at 0 K", "program": "our DFT code", "known_error": "In our tests against measurements, in r²SCAN, electronic permittivities over 5, in transition metals' compounds, were typically 16% too high (12 crystals)."}, "notes": ["The indices and the reflectance, at normal incidence, hold well below the gap and above the vibrations, and the polarisability is by Clausius and Mossotti's relation. A single permittivity is a mean over directions, and the single index and the reflectance follow from the mean electronic permittivity. The principal indices are listed lowest first, and the birefringence is their spread.", "Tensors have x along a and y in the plane of a and b, and a Born tensor is that of the atom at its site's listed position, with a row for each direction of the field. An element's sites are numbered in the structure's order.", "The listed frequencies are harmonic, at Γ and transverse, with each degenerate set given once, and a negative one is imaginary. Stability away from Γ wasn't calculated.", "The values leave out spin–orbit coupling.", "The remaining notes are on the crystal's structure and ground state.", "The gap in r²SCAN is typically 20 to 30% too narrow, by our tests."], "structure": {"cell": {"a": 5.403, "c": 13.37}, "sites": [["W", "3a", 0, 0, 0], ["Mo", "3a", 0, 0, 0.4995], ["O", "9b", 0.1656, 0.8344, 0.6045], ["O", "9b", 0.1663, 0.8337, 0.1048]], "relaxed_in": "r²SCAN", "starting_structure": "a calculated one from the Alexandria database"}, "values": {"static_permittivity": null, "electronic_permittivity": 5.17, "ionic_permittivity": null, "refractive_index": 2.27, "principal_refractive_indices": [2.129, 2.342, 2.342], "birefringence": 0.213, "reflectance_below_the_gap": 0.151, "electronic_polarisability_Å3_per_formula_unit": 15.6, "static_permittivity_tensor": null, "electronic_permittivity_tensor": [[5.48, 0, 0], [0, 5.48, 0], [0, 0, 4.53]], "born_charges_e": [{"site": "W", "mean": 8.34, "tensor": [[9.16, 0, 0], [0, 9.16, 0], [0, 0, 6.7]]}, {"site": "Mo", "mean": 8.07, "tensor": [[8.81, 0, 0], [0, 8.81, 0], [0, 0, 6.59]]}, {"site": "O1", "mean": -2.77, "tensor": [[-4.01, 1.71, -2.01], [1.71, -2.04, 1.16], [-1.68, 0.97, -2.26]]}, {"site": "O2", "mean": -2.7, "tensor": [[-3.95, 1.7, -1.98], [1.7, -1.98, 1.15], [-1.64, 0.95, -2.17]]}], "infrared_active_frequencies_cm-1": [-49, 239, 288, 299, 314, 340, 428, 437, 674, 793, 812, 1060], "permittivity_that_each_adds": null, "other_optical_frequencies_cm-1": [-50, 227], "highest_polar_longitudinal_frequency_cm-1": 1062}, "ground_state": {"method": "r²SCAN", "program": "our DFT code", "energy_above_hull_meV_per_atom": 23, "magnetic_order": "none"}, "repeats": [{"of": "the dielectric response", "report": ["Where the record gives no value, any figure that this repeat has for it isn't a value either.", "VASP calculated the response to a field from finite fields, and the vibrations at Γ from displacements in r²SCAN, for the crystal as our DFT code relaxed it.", "Electronic permittivity ε∞, with the ions held: 5.45 in the plane of a and b and 4.53 along c, with a mean of 5.14. Well below the gap and above the vibrations, the mean gives a refractive index of 2.267, and the birefringence is 0.207, with the lower index for a field along c.", "Born charges in e, as means over directions: W +8.35 (principal values +6.73, +9.16 and +9.16), Mo +8.06 (principal values +6.60, +8.79 and +8.79), O1 −2.77 (principal values −6.16, −1.10 and −1.05), O2 −2.70 (principal values −6.05, −1.05 and −1.00). For a shift and a field along c they are +6.73, +6.60, −2.26 and −2.18.", "The static permittivity is too unsure to count as a result. A vibration at Γ is imaginary, at 54i cm⁻¹, so in r²SCAN the crystal would distort, unless zero-point motion or heat holds it. The ions' response holds only at a minimum. Moving the atoms along the vibration at 54i cm⁻¹ would lower the space group to R3. From the electrons and the real vibrations alone, the static permittivity would be 19.0 in the plane of a and b and 11.6 along c, with a mean of 16.5.", "Optical vibrations at Γ, without the longitudinal shift, in cm⁻¹: 54i, 51i* (×2), 227, 238* (×2), 288* (×2), 299*, 315* (×2), 340*, 427* (×2), 437*, 682* (×2), 800*, 819* (×2), 1066*. Those marked * are infrared-active. The lowest one's kinetic energy is 100% O, and the highest one's 99% O. With the field that a long polar wave brings, the highest frequency in any direction is 1068 cm⁻¹.", "By site, the lowest vibration's kinetic energy is 53% O1 and 47% O2.", "VASP's response to a field is on a fixed k-mesh, and unlike our DFT code's has no test of its own error. We set its finite fields up to 2.5 times as strong as those from which VASP warns of tunnelling.", "VASP gives no static permittivity. The ions' response is given only at a minimum."]}], "notes_on_the_results": {"notes": ["The static permittivity is too unsure to count as a result. A vibration at Γ is imaginary, at 50i cm⁻¹, so in r²SCAN the crystal would distort, unless zero-point motion or heat holds it. The ions' response holds only at a minimum. Moving the atoms along the vibration at 50i cm⁻¹ would lower the space group to R3. From the electrons and the real vibrations alone, the static permittivity would be 19.5 in the plane of a and b and 11.7 along c, with a mean of 16.9.", "The lowest optical vibration's kinetic energy is 100% O, and the highest one's 99% O.", "By site, the lowest vibration's kinetic energy is 52% O1 and 48% O2.", "The remaining notes are on the crystal's structure and ground state.", "Another structure of this formula, one from our own calculations in space group Pmn2_1, lies 19 meV per atom below the crystal."]}, "run_times": {"this_property": ["Our DFT code, r²SCAN DFPT Γ-point phonons, permittivity and Born charges with their ground state (8 atoms, 5×5×5 k-mesh, further k-points of its own for the field's response): 17 s on 16 vCPUs (AMD EPYC)."]}}